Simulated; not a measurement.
{"formula": "ZrNiRuZn", "space_group": "Pmmm", "property": "plasma frequency and Fermi velocity", "method": {"name": "r²SCAN", "program": "The DFT code and BoltzTraP2 26.3.1", "known_error": "In our tests on 28 metals, its plasma frequencies missed the measured ones by 13% in the median and were mostly too high, most of all in the magnets Fe and FeSn, at 1.7 and 2.6 times the measured."}, "notes": ["BoltzTraP2 interpolated the bands from 3710 irreducible k-points. The sums over the Fermi surface are at 300 K, without spin–orbit coupling. The plasma frequency is Drude's, unscreened. All electrons are taken to have one mean free path λ, which isn't calculated. Correlations that make electrons heavier are left out."], "structure": {"cell": {"a": 3.419, "b": 4.063, "c": 4.17}, "sites": [["Zr", "1a", 0, 0, 0], ["Ni", "1d", 0.5, 0, 0.5], ["Ru", "1f", 0.5, 0.5, 0], ["Zn", "1g", 0, 0.5, 0.5]], "relaxed_in": "r²SCAN", "starting_structure": "a calculated one from the Alexandria database"}, "values": {"plasma_frequency_eV": 2.97, "rms_fermi_velocity_1e5_m_per_s": 5.19, "resistivity_times_mean_free_path_1e-16_ohm_m2": 30.5, "lowest_plasma_frequency_eV": 2.77, "highest_plasma_frequency_eV": 3.29, "resistivity_times_mean_free_path_along_best_axis_1e-16_ohm_m2": 23.2, "resistivity_times_mean_free_path_along_worst_axis_1e-16_ohm_m2": 37.5}, "ground_state": {"method": "r²SCAN", "program": "dft", "energy_above_hull_meV_per_atom": 66, "magnetic_order": "none"}, "notes_on_the_results": {"notes": ["The plasma frequency is 3.29 eV along a, 2.81 along c and 2.77 along b, with a root mean square of 2.97. On their own k-mesh, these sums have 0.18 states per eV and atom at the Fermi level.", "The resistivity times λ is 23.2 × 10⁻¹⁶ Ω m² along a, 35.2 along c and 37.5 along b, with a harmonic mean of 30.5."]}, "run_times": {"this_property": ["r²SCAN single point with band energies, 5 runs (4 atoms, 756 k-points): from 9 s (bands at 320 k-points) to 13 s (bands at 540 k-points) on 4 vCPUs (AMD EPYC), summing to 54 s.", "r²SCAN single point with band energies, 3 runs (4 atoms, 756 k-points): from 7 s (bands at 1,360 k-points) to 11 s (bands at 1,855 k-points) on 16 vCPUs (AMD EPYC), summing to 27 s.", "BoltzTraP2, band interpolation and Boltzmann transport, 3 runs (4 atoms, 5 bands): from 6 s (225 irreducible k-points) to 15 s (1,360 irreducible k-points) on 4 vCPUs (AMD EPYC), summing to 29 s.", "BoltzTraP2, band interpolation and Boltzmann transport (4 atoms, 5 bands, 3,710 irreducible k-points): 49 s on 32 vCPUs (Intel Xeon).", "Together these used 39 vCPU-minutes."]}}